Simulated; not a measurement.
{"formula": "Rb3Ac2BiS6", "space_group": "C2/m", "property": "doping limits", "method": {"name": "r²SCAN+rVV10 supercells of the charged native defects, at one k-point, corrected for their size, and set against HSE06's band edges", "program": "VASP 6.6.1, with our DFT code for the band edges and the permittivity, and pydefect 0.10.1 for the correction", "known_error": "Where two crystals' limits differed by 0.75 eV or more, the one with the lower value had reached the higher measured carrier density in 26 of 26 p-type pairs, mostly against three oxides, and 36 of 47 n-type ones, and in wide gaps the limits can be too hopeful by 0.7 eV or more."}, "notes": ["A limit is the Fermi level at which the first of these native defects costs nothing, and says nothing of whether a dopant dissolves or is shallow.", "The remaining notes are on the crystal's structure and ground state.", "Without spin–orbit coupling, the gap in r²SCAN+rVV10 of a compound of Pb, Bi or Po can be far wider than the real one, as it is in PbTe and Bi₂Te₃.", "With spin–orbit coupling a gap in r²SCAN+rVV10 is usually too narrow, so it needn't be nearer the real one than the gap without."], "caution": "Some of these results are doubtful; see the notes after them.", "structure": {"cell": {"a": 7.508, "b": 13.004, "c": 8.04, "beta": 108.14}, "sites": [["Rb", "2a", 0, 0, 0], ["Rb", "4g", 0, 0.3337, 0], ["Bi", "2d", 0, 0.5, 0.5], ["Ac", "4h", 0, 0.1667, 0.5], ["S", "4i", 0.2467, 0, 0.7055], ["S", "8j", 0.2295, 0.3391, 0.7059]], "relaxed_in": "r²SCAN+rVV10", "starting_structure": "a calculated one from the Alexandria database"}, "values": {"host_band_gap_eV": 3.76, "p_type_limit_above_valence_band_eV": 0.88, "n_type_limit_below_conduction_band_eV": 1.43, "growth_for_these_limits": "the best for each doping"}, "ground_state": {"method": "r²SCAN+rVV10", "program": "our DFT code", "energy_above_hull_meV_per_atom": 3, "magnetic_order": "none"}, "notes_on_the_results": {"notes": ["The limits are from vacancies of Rb, Bi, Ac and S; interstitial Rb, Bi, Ac and S; the antisites S on Rb, S on Ac, S on Bi, Rb on S, Ac on S, Ac on Rb, Bi on Rb, Bi on Ac, Rb on Ac, Rb on Bi and Bi on S. Net charges are in brackets, with any spin. With its electrons paired, each is taken at its usual charges, or, if it has none, at growing charges of both signs, up to one that is too great for it, and beyond 4 only as far as its ions' full charges lead. Unpaired electrons are tried where one of those states has a level for them. A listed state needn't be the defect's stable one anywhere in the gap, and at a high charge may include carriers that the host traps beside it. The supercell has 48 atoms, and its images lie 11.8 Å apart. There, at one mean-value k-point, away from Γ, VASP relaxed 128 defect structures with PBEsol, and then, with r²SCAN+rVV10, each defect's best at each charge that it held. A relaxation stops, often at its first step in the second functional, once it is predicted to gain under 4 meV more in the first or 8 meV in the second, and that gain is counted. One that runs out of steps may have up to 50 meV left. The size correction (after Kumagai and Oba) uses a static permittivity of 9 to 22 by axis.", "Aligned by the mean electrostatic potential, HSE06's valence-band top lies 0.28 eV below r²SCAN+rVV10's, and its conduction-band bottom 0.22 eV above r²SCAN+rVV10's, whose gap is 3.26 eV with the supercell's settings. These values leave out spin–orbit coupling, which narrows the ground state's gap by 0.53 eV. The chemical potentials are bounded by the crystal's competing phases, calculated in our DFT code with r²SCAN+rVV10 at 0 K. Any lower form of its own formula is ignored. These energies put the crystal 3 meV per atom above its competing phases of other formulas, which is within the functional's error, so it is taken as level with them, which narrows the chemical potentials' range or fixes them.", "p-type limit: 0.88 eV, counted from the valence-band top into the gap. With the Fermi level there, Ac on Rb (2+) costs nothing. This is with chemical potentials, counted from the elements at 0 K, of −1.95 eV for Rb, −1.13 eV for Bi, −6.13 eV for Ac and −0.33 eV for S, in equilibrium with solid RbAcS₂ (structure by analogy), solid RbBiS₂ from the Materials Project, solid Rb₂S₃ from the Materials Project and solid Rb₃BiS₃ (structure by analogy). The limit depends on how stable solid RbAcS₂ and solid Rb₃BiS₃ really are, for which only a predicted structure was used.", "In that growth, with the Fermi level at the valence-band top, the formation energies, in the order in which the donors would pin it, are −1.76 eV for Ac on Rb (2+), −1.43 eV for Bi on Rb (2+), −1.18 eV for Bi on Rb (3+, spin 1/2), −0.37 eV for Bi on Ac (+, spin 1/2), −0.50 eV for Bi on Ac (2+), −0.83 eV for Bi on Rb (4+), −0.35 eV for the S vacancy (2+), −0.43 eV for interstitial Bi (3+), 0.02 eV for S on Rb (3+), 0.34 eV for Rb on S (3+), 0.51 eV for interstitial Ac (3+), 0.81 eV for Rb on S (4+, spin 1/2), 0.43 eV for S on Rb (2+, spin 1/2), 0.74 eV for interstitial Bi (2+, spin 1/2), 1.18 eV for S on Ac (3+), 2.81 eV for Ac on S (5+), 0.68 eV for interstitial Rb (+), 0.76 eV for Bi on Rb (+, spin 1/2), 3.17 eV for Ac on S (4+, spin 1/2), 1.92 eV for Rb on S (2+, spin 1/2), 1.98 eV for interstitial Ac (2+, spin 1/2), 1.06 eV for S on Rb (+), 1.10 eV for S on Ac (+), 3.96 eV for Ac on S (3+), 1.48 eV for the S vacancy (+, spin 1/2), 2.42 eV for S on Bi (+), 5.36 eV for Ac on S (2+, spin 1/2), 3.69 eV for Rb on S (+) and 7.47 eV for Ac on S (+, spin 1). Where a defect costs more at a greater charge, by these energies it never takes that charge with the Fermi level in the gap. For a lower form of Ac on S (+, spin 1) and a lower form of Ac on S (5+) there is only a rough estimate from PBEsol, by which each would pin the Fermi level later. Ac on Rb (2+) has 6 S at 3.01 to 3.13 Å, where Rb had 6 S at 3.33 to 3.43 Å.", "n-type limit: 1.43 eV, counted from the conduction-band bottom into the gap. With the Fermi level there, Rb on Ac (2−) costs nothing. This is with chemical potentials, counted from the elements at 0 K, of −1.88 eV for Rb, 0.00 eV for Bi, −5.00 eV for Ac and −0.93 eV for S, in equilibrium with elemental Bi, solid RbAcS₂ (structure by analogy), solid RbBiS₂ from the Materials Project and solid Ac₂S₃ (structure by analogy). The limit depends on how stable solid RbAcS₂ and solid Ac₂S₃ really are, for which only a predicted structure was used.", "In that growth, with the Fermi level at the conduction-band bottom, the formation energies, in the order in which the acceptors would pin it, are −2.87 eV for Rb on Ac (2−), −2.58 eV for Rb on Bi (2−), −1.26 eV for the Rb vacancy (−), −3.53 eV for the Ac vacancy (3−), −2.96 eV for the Bi vacancy (3−), −2.42 eV for S on Ac (3−), −3.58 eV for S on Ac (5−), −2.63 eV for S on Ac (4−, spin 1/2), −3.78 eV for S on Ac (6−, spin 1/2), −1.72 eV for S on Rb (3−), −0.99 eV for interstitial S (3−, spin 1/2), −0.32 eV for interstitial S (2−), −0.12 eV for S on Rb (−), −0.17 eV for the Bi vacancy (2−, spin 1/2), −0.17 eV for S on Ac (2−, spin 1/2), 1.21 eV for the S vacancy (3−, spin 1/2), 1.43 eV for the S vacancy (2−), 0.76 eV for Bi on S (−), 1.09 eV for interstitial S (−, spin 1/2), 1.67 eV for S on Ac (−), 3.68 eV for Rb on S (2−, spin 1/2), 2.19 eV for the S vacancy (−, spin 1/2), 6.84 eV for Ac on S (3−) and 4.44 eV for Rb on S (−). For Rb on S (3−), Ac on S (−) and a lower form of Ac on S (3−) there is only a rough estimate from PBEsol, by which each would pin the Fermi level later. Rb on Ac (2−) has 6 S at 3.20 Å, where Ac had 6 S at 2.99 Å.", "HSE06 often falls short in a gap this wide. DD-RSH-CAM, a hybrid whose exact exchange follows the crystal's screening in r²SCAN, puts the band edges 4.3 eV apart, by our DFT code and without spin–orbit coupling. With its edges in place of HSE06's, the same defects would give an n-type limit of 1.72 eV. In our tests on four oxides and nitrides, published n-type limits lay within about 0.2 eV of DD-RSH-CAM's, and three p-type ones between the two hybrids'.", "Interstitial Bi (5+), interstitial Bi (4+), S on Ac (2+), the Ac vacancy (2−) and Rb on Bi (−) are left out, since each doesn't hold that charge here, and takes electrons from the valence band or from distant atoms. S on Rb (2−) and Ac on S (2−) are left out, since each doesn't hold that charge here, and gives electrons to the conduction band or to distant atoms. Whether a defect holds a charge was tested only in PBEsol or r²SCAN, so a state that is left out might be held with the Fermi level between r²SCAN's band edge and HSE06's. A hole or an electron in a wide orbital that is made of a band's own states is taken to move with that band's edge from r²SCAN to HSE06. The formation energies above include that change, which is 0.55 eV for S on Ac (3+), 0.28 eV for Rb on S (4+, spin 1/2), 0.55 eV for Bi on Rb (4+) and 0.28 eV for Bi on Rb (3+, spin 1/2)."]}, "run_times": {"this_property": ["Our DFT code, r²SCAN single point, 2 runs (12 atoms): 9 s (3×3×3 k-mesh) and 23 s (5×5×5 k-mesh) on 4 vCPUs (AMD EPYC).", "Our DFT code, r²SCAN single point with band energies, 3 runs (12 atoms, 3×3×3 k-mesh): from 13 s (bands at 75 k-points) to 14 s (bands at 78 k-points) on 16 vCPUs (AMD EPYC), summing to 40 s.", "Our DFT code, r²SCAN single point with band energies (12 atoms, 63 k-points, bands at 4 k-points): 28 s on 4 vCPUs (AMD EPYC).", "Our DFT code, HSE06 single point with band energies (12 atoms, 18 k-points, bands at 6 k-points): 3.9 min on 16 vCPUs (AMD EPYC).", "Our DFT code, r²SCAN DFPT Γ-point phonons, permittivity and Born charges with their ground state (12 atoms, 3×3×3 k-mesh, 4×4×4 k-mesh for the field's response in a reduced basis, 384-point k-mesh for the sum of the electric susceptibility): 3.8 min on 16 vCPUs (AMD EPYC).", "pydefect, finite-size charge corrections, 184 runs: 2 to 3 s each on 4 vCPUs, summing to 6.4 min.", "Our DFT code, r²SCAN DFPT permittivity and Born charges with their ground state (12 atoms, 3×3×3 k-mesh, 4×4×4 k-mesh for the field's response in a reduced basis, 384-point k-mesh for the sum of the electric susceptibility): 98 s on 16 vCPUs (AMD EPYC).", "Our DFT code, RPA@r²SCAN dielectric matrix at one q-point with its ground state (12 atoms, 1 k-point, 1,556 empty bands, 150 eV screening cutoff): 16 s on 16 vCPUs (AMD EPYC).", "Our DFT code, DD-RSH-CAM single point (12 atoms, 18 k-points): 96 s on 16 vCPUs (Intel Xeon).", "Our DFT code, DD-RSH-CAM's screened stand-in single point with band energies (12 atoms, 18 k-points, bands at 6 k-points): 5.1 min on 16 vCPUs (Intel Xeon).", "Its runs, timed or not, include those on the perfect crystal, and any on an element, but not those behind its hull of competing phases."]}}